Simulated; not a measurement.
{"film": "amorphous InGaZnO₄ (cooled at 270 K/ps)", "defect": "one added H", "series": "Added H atoms in amorphous InGaZnO₄ (cooled at 270 K/ps), from site to site", "method": "Plane-wave PAW DFT in our DFT code, at the one k-point (¼, ¼, ¼) and at the film's own fixed lattice. r²SCAN found the structures, with the middle of a smooth cutoff at 330 eV in the searches and then at 540 eV. HSE06, DD-PBE0 and HISS are single points at those structures, at 510 eV. DD-PBE0 has 1/ε∞ = 0.279 of exact exchange, by the film's calculated ε∞, and HISS is a double range-separated hybrid. An even number of electrons was relaxed without spin, and then tested for a lower magnetic state in r²SCAN, but in the hybrids only at saddles with a narrow gap. \"HSE06, relaxed\" is no single point, but has each structure converged again in HSE06. At each charge DFT relaxed starting structures about the site, and for a full shell that stayed there a learned potential proposed more. The lowest form at the site was taken, which needn't be the lowest in the cell. Where hops were searched, it then settled, step by step, into any lower minimum that it reaches with its electrons kept, either over less than 0.2 eV or, if that minimum is no hop away, by a way no higher than its lowest hop. Values are for the settled form unless they say otherwise. H was searched throughout one sphere, of radius 3.5 Å about an O, so its forms lie at different places. At +1 it's a hydroxyl. At −1 it was searched as H⁻ on metal, and separately as a hydroxyl beside two electrons that metals trap within 4.2 Å of the H, and a level takes the lower of those in each method unless it says otherwise. That second search mostly began by drawing two metals together as the O between them made way. It had no learned potential, hops or settling, so how fast its form arises is unknown, and charge 0 wasn't started from it. A formation energy has the Fermi level at the conduction edge, counts O from ½O₂ and H from ½H₂ at rest, and has Kumagai and Oba's correction for a charge's images. A level (q/q′) is the Fermi level at which those charges tie. Levels are counted from the same method's conduction edge in the perfect cell, with its atoms at rest, so a negative one is in the gap and a positive one in the band. That edge is at Γ, from a 2×2×2 mesh. Electrons that spread over more than a quarter of the atoms are the band's, and give no value. Atoms' shares and charges, lengths and harmonic wavenumbers are r²SCAN's. A free energy adds the ideal gas and three modes for each atom that comes or goes, and no other change in the film's vibrations or edges. To see whether the glass itself had relaxed, each full shell's form was undone, with any missing O put back in the best of up to 25 holes. A form one hop away wasn't, and may include such a gain. It's the end of one of the lowest few hops, and others may end lower. In, Ga and Zn count as bonded to O within 2.65, 2.35 and 2.5 Å, and to H within 2.45, 2.2 and 2.25. A bond to O is broken or made if it passes that by 0.15 Å on both sides. Coordinates are in Å from the O, the vacant site, the H or the middle of two H.", "film's_making": "The film is modelled by 8 cubic, periodic and stoichiometric cells of 168 atoms, with no surface and no hydrogen of their own. A learned potential cooled each from a melt, at 270 K/ps from 1,900 to 700 K, at no pressure. r²SCAN relaxed the cells to zero pressure, though a cube keeps a shear stress of about 1 GPa, and aged them: it put a vacancy (neutral, and +2) or a proton at each O, or a hydride beside each metal atom, relaxed, undid that and relaxed again, and kept any form that was over 0.04 eV lower with no O–O or metal–metal bond. A wider search can still find lower ones. A sputtered or ALD film isn't made so, and its structure may differ.", "known_errors": "At 34 sites r²SCAN's search was repeated with twice the effort and another seed. Of their 60 forms, 49 kept their energy within 0.05 eV. Seven came out lower, by up to 0.4 eV (about 30% of r²SCAN's gap), and four higher, by up to 0.75. Forms in five compositions were relaxed again in cells eight times as large, in r²SCAN at the lower cutoff and with no new search. Some bare vacancies then gave their electrons to the band, and fell by 0.4 to 1.5 eV (30% of r²SCAN's gap or more), so the small cell can hold forms that a film wouldn't. They were all three neutral ones whose filled level lay within 0.3 eV of the conduction edge, three of 13 from there to 0.7, and seven of nine at +1 within 0.6, but none of 13 deeper forms. With electrons kept at the defect, 39 levels moved by 0.05 eV (root mean square; 4% of that gap), and 81 formation energies by 0.06, but 20 others, in which more than five atoms move over 0.5 Å, by 0.18 (15%). At the same structures, 16 r²SCAN levels differed in VASP by 0.04 eV, and 40 formation energies by 0.07 (root mean squares; 3 and 5% of the gap). From each method's conduction edge, 29 levels lay on average 0.57 eV higher in r²SCAN than in the RPA with G₀W₀'s edge, and 0.40 higher in HSE06 (19 and 14% of G₀W₀'s gap). DD-PBE0's and HISS's differed from the RPA's by 2 and 5% of it (root mean squares), though their gaps are 17% wider. Those tests were made before the hydroxyl was searched at −1. With about twice the starts its energy stayed within 0.05 eV at 17 of 24 sites, fell at six, by up to 0.3 eV (about 25% of r²SCAN's gap), and rose at one, by 0.4. A site then also starts from the whole cell's other minima, which lowered about one in eight, by a median of 0.3 eV and up to 1.2. Others may be missed by as much. In cells eight times as large, 20 forms with two electrons trapped beside one H were relaxed again too. Five of the nine whose filled level lay over r²SCAN's conduction edge or within 0.3 eV of it gave them to the band, but none of 11 deeper ones. With their electrons kept, their levels moved by 0.05 eV (root mean square; 3% of r²SCAN's gap). With the hydroxyl, 13 r²SCAN levels differed in VASP by 0.02 eV (2% of the gap), and 11 lay on average 0.57 eV over the RPA's, HSE06's 0.36 over, DD-PBE0's 0.04 under and HISS's 0.06 over (19, 12, 1 and 2% of G₀W₀'s gap). The correction for images puts its whole charge at the H, which by a model of two point charges lowers its level by about 0.02 eV.", "lab_check": "We found no measured thermodynamic level or formation energy of this defect in an amorphous film, so those and their trends with composition are unchecked. r²SCAN and HSE06 make H a shallow donor in crystalline ZnO, In₂O₃ and β-Ga₂O₃, as H or muonium is observed to be, while DD-PBE0 and HISS put its (+1/−1) level 0.3 eV under β-Ga₂O₃'s conduction edge. In dense amorphous InGaZnO₄ each method makes the lowest H⁺ stabler than the lowest H⁻ up to the conduction edge, in all eight cells, and in HSE06 no neutral atom was stable at any of 58 sites, as measured carriers and muons imply. A hydroxyl beside two trapped electrons, which was searched after that check, is stabler than the cell's lowest H⁺ at the edge in one of them in DD-PBE0 and HISS, and in none in r²SCAN or HSE06. With no bar set, H⁻'s filled level there (at the 50 or so sites where it stood out from the valence band) was on average 27% shallower in HSE06 than a measured state that grows with H but may be OH's, and 3 to 6% deeper in HISS and DD-PBE0. Five of hydrogen's harmonic wavenumbers in crystalline ZnO and In₂O₃ were 5.3% from measured ones in r²SCAN (root mean square, with the stretches' anharmonicity taken out), which just misses our bar of 5%. HSE06's gap of amorphous InGaZnO₄ is 21% under measured ones, and DD-PBE0's and HISS's are 8 to 9% over.", "cell": {"atoms": "In24 Ga24 Zn24 O96", "side_Å": 12.87, "film's_density_g/cm³": 5.75}, "site": "cell 4, site 84, an O that was chosen at random, apart from its cell's others", "cell's_gap_eV": {"r²SCAN": 1.23, "HSE06": 2.37, "DD-PBE0": 3.34, "HISS": 3.25, "HSE06, relaxed": 2.43}, "calculated_static_permittivity_in_the_correction": 12.3, "charges": [{"charge": "+1", "starting_structures": "57, of which 11 went to another place or bonding", "hydrogen_is": "a hydroxyl", "hydrogen": [{"nearest_O_Å": 0.991, "next_O_Å": 1.71, "between_those_O_Å": 2.69, "nearest_O's_metals": "Ga at 1.86 Å (4 O), In at 2.14 Å (5 O)", "Bader_charge_e": 0.62}], "from_the_chosen_site_Å": 2.23, "film's_change": {"furthest_move": "Ga by 1.69 Å", "move_over_0.5_Å": "2 Ga, 6 O and 2 Zn", "bonds_broken": "1 In–O, 4 Ga–O and 3 Zn–O", "bonds_made": "1 In–O, 2 Ga–O and 4 Zn–O"}, "atoms_within_3.5_Å_xyz": "H 0.00 0.00 0.00; O 0.86 -0.42 0.27; O -1.27 0.95 -0.64; Ga 1.87 1.06 0.81; In 0.80 -2.27 -0.80; Ga -2.36 -0.62 -0.81; O -1.10 -1.79 -1.56; Ga -0.20 2.10 -1.63; O 1.35 2.42 -0.36; O -2.32 -1.51 0.91; O 1.11 1.49 2.46; O 1.10 1.24 -2.64; In -2.52 2.07 0.73; Ga -2.18 -0.78 2.58", "H's_wavenumbers_cm⁻¹": [3205, 1275, 797], "formation_energy_eV": {"r²SCAN": -0.82, "HSE06": -0.64, "DD-PBE0": -0.22, "HISS": -0.28, "HSE06, relaxed": -0.63}, "of_which_the_images'_correction_in_r²SCAN_eV": 0.1}, {"charge": "0", "searched_without": "any start from the hydroxyl beside trapped electrons, which with one electron may be a form too, and the lowest", "starting_structures": "2, of which 1 trapped their charge elsewhere in the film and 1 gave electrons to the conduction band", "no_form": "r²SCAN found none here, and the hybrids weren't tried."}, {"charge": "−1", "searched_as": "H⁻ on metal", "starting_structures": "45, of which 7 went to another place or bonding and 3 gave electrons to the conduction band", "hydrogen_is": "H on metal", "hydrogen": [{"nearest_O_Å": 2.603, "its_metals": "Ga at 1.56 Å (3 O)", "Bader_charge_e": -0.39}], "from_the_chosen_site_Å": 2.78, "film's_change": {"furthest_move": "Zn by 1.42 Å", "move_over_0.5_Å": "4 Zn, 4 O and 1 Ga", "bonds_broken": "3 Ga–O and 5 Zn–O", "bonds_made": "2 In–O, 2 Ga–O and 5 Zn–O"}, "atoms_within_3.5_Å_xyz": "H 0.00 0.00 0.00; Ga -0.31 0.92 -1.22; Zn 1.12 -2.21 0.44; O -2.14 -0.63 -1.34; O -1.71 -1.09 1.66; O 1.88 -1.43 -1.20; O 1.33 1.89 -1.32; O 1.03 -1.34 2.26; Zn 2.66 0.49 -0.86; O -1.32 2.45 -1.17; Ga -3.01 -0.56 0.33; O -0.49 0.36 -3.09; Ga 1.86 0.34 2.55; Ga -0.73 -0.62 3.18; O 0.31 0.94 3.24; O -3.01 1.33 0.83; O 2.97 1.04 1.29; O -0.41 -3.42 0.15", "H's_wavenumbers_cm⁻¹": [1899, 766, 576], "highest_filled_Kohn–Sham_level_with_over_8%_on_H,_where_near_or_over_the_valence_edge_eV": {"HSE06": -2.21, "DD-PBE0": -3.17, "HISS": -3.07, "HSE06, relaxed": -2.27}, "formation_energy_eV": {"r²SCAN": 0.78, "HSE06": 0.65, "DD-PBE0": 0.22, "HISS": 0.22, "HSE06, relaxed": 0.62}, "of_which_the_images'_correction_in_r²SCAN_eV": 0.14}, {"charge": "−1", "searched_as": "a hydroxyl beside two trapped electrons", "starting_structures": "97, of which 43 gave electrons to the conduction band, 18 went to another place or bonding and 3 trapped their charge elsewhere in the film", "hydrogen_is": "a hydroxyl", "hydrogen": [{"nearest_O_Å": 1.014, "next_O_Å": 1.64, "between_those_O_Å": 2.64, "nearest_O's_metals": "Ga at 1.92 Å (4 O), Ga at 2.12 Å (5 O), Zn at 2.28 Å (5 O)", "Bader_charge_e": 0.63}], "trapped_electrons": {"of_the_highest_filled_level": "In with 3 O has 24% (and gains 0.76 e), In with 5 O has 9% (and gains 0.25 e)", "closest_of_those_metals": "In–In at 2.90 Å, against 3.29 in the perfect film"}, "from_the_chosen_site_Å": 2.58, "film's_change": {"furthest_move": "Zn by 1.53 Å", "move_over_0.5_Å": "3 Zn, 5 O and 1 In", "bonds_broken": "3 In–O, 1 Ga–O and 4 Zn–O", "bonds_made": "1 In–O, 1 Ga–O and 6 Zn–O"}, "atoms_within_3.5_Å_xyz": "H 0.00 0.00 0.00; O -0.86 0.52 0.14; O 1.29 -1.00 -0.09; Ga -0.84 1.44 1.82; Zn -2.19 -1.34 0.17; Ga -1.14 1.59 -1.67; O 0.50 0.85 -2.45; O -1.11 -2.04 -1.36; In 1.64 -0.86 2.00; Ga 0.65 -2.58 -0.91; O 0.73 1.07 2.67; O -0.29 -1.53 2.61; In 2.72 -0.27 -1.47; O 2.53 1.69 -0.66; O -0.07 3.12 -1.44", "H's_wavenumbers_cm⁻¹": [2788, 1261, 1059], "trapped_electrons'_Kohn–Sham_level_eV": {"r²SCAN": -0.14, "HSE06": -0.65, "DD-PBE0": -1.49, "HISS": -1.08, "HSE06, relaxed": -0.78}, "formation_energy_eV": {"r²SCAN": 0.81, "HSE06": 0.54, "DD-PBE0": 0.16, "HISS": 0.36, "HSE06, relaxed": 0.51}, "of_which_the_images'_correction_in_r²SCAN_eV": 0.04, "relaxed_at_+1,_in_r²SCAN_at_the_lower_cutoff": {"over_the_form_given_at_+1_eV": 0.51, "film's_furthest_atom_from_its_first_place_Å": 1.0}}], "level_(+1/−1)_from_the_conduction_edge_eV": {"r²SCAN": 0.8, "HSE06": 0.59, "DD-PBE0": 0.19, "HISS": 0.25, "HSE06, relaxed": 0.57}, "that_level_with_each_form_at_−1_eV": {"searched as H⁻ on metal": {"r²SCAN": 0.8, "HSE06": 0.64, "DD-PBE0": 0.22, "HISS": 0.25, "HSE06, relaxed": 0.62}, "searched as a hydroxyl beside two trapped electrons": {"r²SCAN": 0.81, "HSE06": 0.59, "DD-PBE0": 0.19, "HISS": 0.32, "HSE06, relaxed": 0.57}}, "stable_charge_at_the_conduction_edge,_before_any_hop": {"r²SCAN": "+1", "HSE06": "+1", "DD-PBE0": "+1", "HISS": "+1", "HSE06, relaxed": "+1"}, "those_methods_agree_on_it": true, "notes": ["At charge +1, the film doesn't go back once the defect is undone, but in r²SCAN stays 0.22 eV over where it began.", "In the second form at −1, in r²SCAN, the highest filled level lies over the conduction edge or within 0.3 eV of it, so in a larger cell the band may take its electrons.", "In the second form at −1, a start whose charge was trapped further off, and so doesn't count as this defect's, lay 1.0 eV lower in the search.", "In the second form at −1, the film doesn't go back once the defect is undone, but in r²SCAN stays 0.34 eV over where it began."], "note_on_the_runs": "A run of rough relaxations has up to four, with the time of all and the steps of the longest.", "run_times": ["rough r²SCAN relaxations of a search, in our DFT code, 32 runs (168 to 169 atoms): 53 to 642 s each on 8 vCPUs (AMD EPYC, Intel Xeon).", "relaxations with a learned potential, and not DFT, 2 runs (169 atoms): 7 s each on one shared H100.", "rough r²SCAN relaxations of a search, in our DFT code, 30 runs (168 to 169 atoms): 67 to 3,136 s each on 4 vCPUs (AMD EPYC, Intel Xeon).", "r²SCAN relaxation and single point, in our DFT code, 6 runs (168 to 169 atoms): 167 to 354 s each on 8 vCPUs (AMD EPYC, Intel Xeon).", "single points in HSE06, DD-PBE0, HISS, with the search for lower states, in our DFT code, 2 runs (169 atoms): 45 to 54 s each on one H100.", "HSE06 relaxation and single point, in our DFT code, 2 runs (169 atoms): 26 to 34 s each on one H100.", "r²SCAN force constants by finite differences, in our DFT code, 3 runs (169 atoms): 174 to 325 s each on 8 vCPUs (AMD EPYC).", "single points in HSE06, DD-PBE0, HISS, with the search for lower states, in our DFT code, 2 runs (168 to 169 atoms): 37 to 38 s each on one H200.", "HSE06 relaxation and single point, in our DFT code, 2 runs (168 to 169 atoms): 20 s each on one H200.", "the molecule H₂ in each method, in our DFT code (2 atoms): 52 s on one H200.", "r²SCAN relaxation and single point, in our DFT code (168 atoms): 19 s on one H200.", "single points in r²SCAN, HSE06, DD-PBE0, HISS, with the search for lower states, in our DFT code (168 atoms): 122 s on one H200.", "single points in HSE06, with the search for lower states, in our DFT code (168 atoms): 40 s on one H200."]}